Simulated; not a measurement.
{"formula": "Na3SiSe4", "space_group": "P2_1/c", "property": "point defect", "of": {"defect": "N on Se's site", "site": ["Se", "4e", 0.4791, 0.1512, 0.2202]}, "method": {"name": "r²SCAN+rVV10 supercell at one k-point, searched from several starting structures in PBEsol, corrected for its size, and set against HSE06's band edges", "program": "VASP 6.6.1, with our DFT code for the band edges and the permittivity, and pydefect 0.10.1 for the correction", "known_error": "Twenty-four acceptors' levels were 0.26 eV from measured ones on average, and mostly too deep; formation energies were 0.5 eV off for Schottky and Frenkel pairs, nearly all in halides, and a like calculation of neutral oxygen vacancies was 0.8 eV off."}, "notes": ["N₂ is taken as no richer than at 1000 K and 1 bar, and all else is at 0 K.", "The remaining notes are on the crystal's structure and ground state.", "The gap in r²SCAN+rVV10 is typically 20 to 30% too narrow, by our tests."], "caution": "Some of these results are doubtful; see the notes after them.", "structure": {"cell": {"a": 7.256, "b": 16.859, "c": 13.624, "beta": 98.96}, "sites": [["Na", "4e", 0.0137, 0.202, 0.2848], ["Na", "4e", 0.0537, 0.5505, 0.7185], ["Na", "4e", 0.2468, 0.0659, 0.5004], ["Na", "4e", 0.2972, 0.6703, 0.9913], ["Na", "4e", 0.4278, 0.6118, 0.4788], ["Na", "4e", 0.4272, 0.1727, 0.7675], ["Si", "4e", 0.1128, 0.2243, 0.0277], ["Si", "4e", 0.3923, 0.5265, 0.231], ["Se", "4e", 0.058, 0.1812, 0.6365], ["Se", "4e", 0.1403, 0.6808, 0.5753], ["Se", "4e", 0.139, 0.5662, 0.1266], ["Se", "4e", 0.1975, 0.1077, 0.1177], ["Se", "4e", 0.3233, 0.0323, 0.8674], ["Se", "4e", 0.3362, 0.2341, 0.4431], ["Se", "4e", 0.4072, 0.5431, 0.8469], ["Se", "4e", 0.4791, 0.1512, 0.2202]], "relaxed_in": "r²SCAN+rVV10", "starting_structure": "a calculated one from the Materials Project"}, "values": {"host_band_gap_eV": 2.73, "stable_charges": [1, 0, -1], "transition_levels": [{"charges": "+1/0", "above_valence_band_eV": 0.2, "below_conduction_band_eV": 2.54}, {"charges": "0/-1", "above_valence_band_eV": 1.33, "below_conduction_band_eV": 1.4}], "formation_energy_with_fermi_level_at_valence_band_top_eV": {"+1": 2.58, "0": 2.77, "-1": 4.11}, "formation_energy_with_fermi_level_in_mid_gap_eV": 2.74, "growth_for_these_energies": {"favours_the_defect": "most", "chemical_potentials_from_elements_at_0_K_eV": {"N": -1.03, "Se": 0.0}, "in_equilibrium_with": ["N₂ gas at 1000 K and 1 bar", "elemental Se"]}, "unpaired_electrons": {"+1": 0, "0": 1, "-1": 0}, "capture_of_a_carrier": {"charge_before": 0, "captures": "electron", "zero_phonon_line_eV": 1.4, "relaxation_energy_eV": 0.8, "mean_phonon_energy_meV": 45, "huang_rhys_factor": 17.6, "classical_barrier_to_nonradiative_capture_eV": 0.11, "emission_peak_if_radiative_eV": 0.6, "emission_width_at_300_K_eV": 0.53}}, "ground_state": {"method": "r²SCAN+rVV10", "program": "our DFT code", "energy_above_hull_meV_per_atom": 1, "magnetic_order": "none"}, "notes_on_the_results": {"notes": ["Charges from +1 to −1 were calculated, in a supercell of 128 atoms whose images lie 14.4 Å apart. There, at one mean-value k-point, away from Γ, VASP relaxed eleven defect structures with PBEsol, and then, with r²SCAN+rVV10, the best at each charge that the defect held. A relaxation stops, often at its first step in the second functional, once it is predicted to gain under 4 meV more in the first or 8 meV in the second, and that gain is counted. One that runs out of steps may have up to 50 meV left. The size correction (after Kumagai and Oba) uses a static permittivity of 8.1 to 8.5 by axis. Of three sites it is on the one that is lowest at a charge of −1, by 0.65 and 0.71 eV in PBEsol. Its other charges were started only there, and on another site its levels may differ. Of the eight sites that Se has, only three were calculated.", "Aligned by the mean electrostatic potential, HSE06's valence-band top lies 0.35 eV below r²SCAN+rVV10's, and its conduction-band bottom 0.35 eV above r²SCAN+rVV10's, whose gap is 2.04 eV with the supercell's settings. Unless it is said below, a deep level stays put while those edges move, so its depth changes by that edge's shift.", "At a charge of −1, it has 1 Si at 1.73 Å and 1 Se at 1.92 Å, where Se had 1 Si at 2.35 Å and 1 Se at 2.40 Å, and lies 0.3 Å off the site, and one Na atom has moved 0.8 Å towards the defect's site. At a charge of 0, with one unpaired electron and 61% of the atoms' spin on one N, it has 1 Si at 1.79 Å and 1 Se at 1.82 Å, where Se had 1 Si at 2.35 Å and 1 Se at 2.40 Å, and lies 0.6 Å off the site. At a charge of +1, it has 1 Se at 1.77 Å and 1 Si at 1.79 Å, where Se had 1 Si at 2.35 Å and 1 Se at 2.40 Å, and lies 1.0 Å off the site.", "At a charge of 0 the defect can capture an electron from the conduction-band bottom, which frees 1.40 eV. The atoms then move, by 5.4 amu^½ Å in mass-weighted distance, and give 0.80 eV to phonons, so the emission peaks at 0.60 eV. Of that relaxation, 0.14 eV is the correction for the cell's size, mostly for the ions' polarisation beyond it. The motion and its forces are only those within the cell. By the forces that set off that motion, the phonons' mean energy is 45 meV, and so the Huang–Rhys factor is 18. That makes the band 0.45 eV wide at half its height in the cold, and 0.53 eV at 300 K. The two states' parabolas cross 0.11 eV up, which is the classical barrier to capture without light. Any error in HSE06's gap passes into these energies. Stiff modes rule the phonons' mean energy, so the Huang–Rhys factor is a lower bound. The electron is taken from its band's edge, though by this method it first traps itself in this crystal, by 1.06 eV, which would lower the zero-phonon line by as much. In our tests in GaN, this method's emission peaks were 0.15 to 0.9 eV too low.", "The level (+1/0) lies inside r²SCAN's own valence band, and would leave the gap if it moved with that edge to HSE06's. By this method, the last hole at a charge of +1 is bound hardly more deeply, if at all, than one that traps itself in the perfect crystal, which gains 0.31 eV with its self-interaction avoided. So it may belong or pass to the host, and that charge may not be stable. Only the nearest neighbours are listed, so longer bonds may be left out. HSE06 often makes so wide a gap too narrow, by a few tenths of an eV or, in the widest, by over 2 eV, so levels may lie further from one edge or both than is given, and one just inside the true gap may be missed. The edges' error also passes into the formation energies of charged states, and of those with a shallow or localised carrier."]}, "run_times": {"this_property": ["Our DFT code, r²SCAN single point, 2 runs (64 atoms): 12 s (8 k-points) and 80 s (36 k-points) on 16 vCPUs.", "Our DFT code, r²SCAN single point with band energies, 3 runs (64 atoms): from 56 s (16 k-points, bands at 4 k-points) to 1.8 min (8 k-points, bands at 34 k-points) on 16 vCPUs (Intel Xeon), summing to 4.2 min.", "Our DFT code, HSE06 single point with band energies (64 atoms, 3 k-points, bands at 2 k-points): 11 min on 32 vCPUs (Intel Xeon).", "Our DFT code, r²SCAN DFPT Γ-point phonons, permittivity and Born charges with their ground state (64 atoms, 12 k-points, further k-points of its own for the field's response): 11 min on 16 vCPUs (AMD EPYC).", "pydefect, finite-size charge corrections, 12 runs: 2 to 4 s each on 4 vCPUs, summing to 28 s.", "Its runs, timed or not, include those on the perfect crystal, and any on an element, but not those behind its hull of competing phases."]}}